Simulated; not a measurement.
{"material": "amorphous Sc₀.₈Ba₀.₂O₁.₄ on GaN", "family": "amorphous insulators on GaN and silicon carbide", "design": {"channel": "GaN", "host": "Sc", "guest": "Ba", "share": 0.2, "nitrogen": 0}, "what": "one cell of amorphous Sc₀.₈Ba₀.₂O₁.₄", "formula": "Ba9Sc36O63", "method": "Quenched from the melt with the learned potential PET-MAD, which also gave the vibrations, and relaxed with its cell in r²SCAN (our DFT code). The gap with vibrations is from one snapshot, so its difference from the gap at rest is noisy. A gap is at Γ. It passes over one filled level for every 20 anions, and up to as many empty ones that are spread over fewer than ten atoms. Our DFT code is version 0.2.0, and VASP is version 6.6.1, in our patched build r10. PET-MAD gives forces in two ways, as the gradient of its energy and by a quicker direct prediction, which needn't agree with it. This cell was quenched with the gradient, and the glasses in the method's own check against measurements with the direct forces. The optical permittivity is from r²SCAN in VASP.", "check_against_measurements": {"summary": "Barriers for holes were compared with 18 photoemission values from three groups, mostly of simple oxides on GaN. A change of insulator within one group's values was 0.63 eV off, against 1.03 eV for predicting no change, but among the metal oxides alone it was hardly better than predicting no change. Barriers for electrons failed the same check (1.6 eV off, no better than no change), and oxynitrides, the interface's own dipole and the other properties are unchecked.", "properties": {"barrier for holes": {"bar": "missed, with an error in a change of 0.63 eV, where 0.5 was allowed and predicting no change gives 1.03", "least_change_taken_as_resolved": "0.65 eV"}}, "failed": {"barrier for electrons": "an error in a change of 1.63 eV, against a bar of 0.50 and 1.60 for predicting no change"}}, "known_limit": "Against 12 measured cases on GaN and SiC, ten of this method's conduction edges were within about 0.8 eV, as often high as low. MgO's was about 3 eV too low, and that of an oxide of Al and Ti 1.5 eV too high. So a change in the barrier for electrons between insulators was no better than predicting none.", "caveats": ["By our own rule, a cell is partly crystallised if its cations' strongest Bragg peak is over half a perfect crystal's. Glassy ones have 0.15 to 0.4 of it, and some lie between.", "The hybrid's gaps of these glasses can miss those of real films by about 2 eV either way. Silica's is 9.9 eV against a measured 8.9 (Afanas'ev and Stesmans, 2000), and MgO's barriers on GaN are 2.3 eV for holes and 0.1 for electrons, against a measured 1.2 and 2.8 (Supardan and colleagues, 2019)."], "quench_ps": 13.8, "partly_crystallised": false, "density_g_cm3": 3.841, "optical_permittivity_zz": 3.681, "gap_ev": {"r2scan": 3.835, "hse06": 4.826, "dielectric_dependent_pbe0": 5.752, "dielectric_dependent_pbe0_with_vibrations": 5.482}, "cations": {"Ba": {"anions_around": 6.556, "median_bond_angstrom": 2.734}, "Sc": {"anions_around": 5.0, "median_bond_angstrom": 2.066}}, "largest_force_left_ev_angstrom": 0.036, "structure_from_learned_potential": {"lattice_angstrom": [[11.868, 0.0, 0.0], [0.0, 11.868, 0.0], [0.0, 0.0, 11.868]], "sites_fractional": [["O", 0.0107, 0.2265, 0.7288], ["O", 0.0172, 0.4067, 0.0965], ["O", 0.5607, 0.4843, 0.8052], ["Sc", 0.1075, 0.5331, 0.0146], ["O", 0.6624, 0.7465, 0.9331], ["O", 0.8424, 0.0468, 0.8646], ["Sc", 0.6956, 0.1346, 0.8404], ["Sc", 0.0024, 0.6406, 0.7891], ["Sc", 0.5245, 0.0862, 0.1106], ["O", 0.0412, 0.9843, 0.7635], ["Sc", 0.9635, 0.9325, 0.8945], ["O", 0.6298, 0.1974, 0.1791], ["O", 0.9782, 0.9171, 0.3273], ["Sc", 0.4678, 0.8798, 0.5628], ["Sc", 0.8001, 0.2009, 0.2152], ["O", 0.3275, 0.5103, 0.4846], ["Sc", 0.622, 0.3212, 0.0522], ["Sc", 0.048, 0.3138, 0.2336], ["O", 0.8398, 0.802, 0.1145], ["O", 0.4485, 0.6905, 0.9765], ["Ba", 0.5101, 0.5712, 0.5988], ["Sc", 0.8232, 0.4689, 0.3957], ["Sc", 0.7351, 0.9003, 0.1908], ["Sc", 0.9906, 0.008, 0.1901], ["O", 0.5726, 0.1417, 0.7236], ["O", 0.8789, 0.6171, 0.674], ["Sc", 0.2169, 0.1583, 0.3229], ["O", 0.1692, 0.0265, 0.2201], ["O", 0.3567, 0.9822, 0.674], ["O", 0.6699, 0.5237, 0.4266], ["Ba", 0.2854, 0.536, 0.2828], ["O", 0.9746, 0.0805, 0.5342], ["O", 0.9103, 0.3789, 0.5363], ["O", 0.3167, 0.5852, 0.7095], ["Sc", 0.5885, 0.5797, 0.9423], ["O", 0.409, 0.1033, 0.2359], ["Ba", 0.0031, 0.2296, 0.9514], ["O", 0.092, 0.2467, 0.3911], ["O", 0.053, 0.9538, 0.0364], ["Ba", 0.7766, 0.4321, 0.747], ["O", 0.5572, 0.0421, 0.9436], ["O", 0.1189, 0.6644, 0.4345], ["O", 0.3817, 0.2193, 0.824], ["Sc", 0.8486, 0.4674, 0.0799], ["Sc", 0.5127, 0.3105, 0.7703], ["Ba", 0.1861, 0.1063, 0.6462], ["Ba", 0.9855, 0.6991, 0.2369], ["O", 0.9538, 0.6055, 0.0332], ["O", 0.2022, 0.3692, 0.6468], ["O", 0.4745, 0.4339, 0.2694], ["Sc", 0.7193, 0.7261, 0.4273], ["O", 0.1807, 0.6317, 0.1225], ["Sc", 0.5299, 0.8489, 0.9525], ["Sc", 0.6807, 0.1236, 0.5704], ["O", 0.8614, 0.8077, 0.5258], ["O", 0.7331, 0.879, 0.3537], ["O", 0.7764, 0.999, 0.6141], ["Sc", 0.0349, 0.3686, 0.6569], ["O", 0.784, 0.1414, 0.4177], ["O", 0.9867, 0.1766, 0.1734], ["O", 0.0313, 0.4663, 0.7936], ["O", 0.3385, 0.7646, 0.5585], ["Sc", 0.3096, 0.7284, 0.0605], ["Ba", 0.2108, 0.8634, 0.3764], ["O", 0.777, 0.2063, 0.6987], ["O", 0.6026, 0.767, 0.5455], ["O", 0.2294, 0.4127, 0.9435], ["O", 0.5424, 0.0419, 0.5218], ["O", 0.2386, 0.3032, 0.2117], ["Sc", 0.2348, 0.6342, 0.5601], ["O", 0.3207, 0.888, 0.999], ["Ba", 0.736, 0.813, 0.7144], ["Sc", 0.8619, 0.9616, 0.4523], ["O", 0.6441, 0.2836, 0.8897], ["O", 0.7855, 0.5128, 0.226], ["Sc", 0.6137, 0.5308, 0.257], ["O", 0.0987, 0.6853, 0.6608], ["O", 0.356, 0.7468, 0.2184], ["O", 0.567, 0.9135, 0.1383], ["Sc", 0.4959, 0.8185, 0.2657], ["Sc", 0.41, 0.2865, 0.2354], ["O", 0.8896, 0.325, 0.3106], ["O", 0.5112, 0.8762, 0.79], ["Sc", 0.2124, 0.0048, 0.0594], ["O", 0.9132, 0.7756, 0.8594], ["Sc", 0.3119, 0.2689, 0.9688], ["O", 0.818, 0.0397, 0.1695], ["O", 0.7652, 0.5415, 0.9415], ["O", 0.1578, 0.6314, 0.8832], ["O", 0.4339, 0.9021, 0.393], ["O", 0.6072, 0.6973, 0.2848], ["Sc", 0.9678, 0.6817, 0.5396], ["Sc", 0.4273, 0.0759, 0.4083], ["Sc", 0.9305, 0.2268, 0.4542], ["Sc", 0.8225, 0.7038, 0.9821], ["O", 0.8765, 0.623, 0.4085], ["Ba", 0.2782, 0.7947, 0.7771], ["O", 0.5965, 0.4838, 0.0813], ["Sc", 0.4551, 0.0464, 0.7901], ["O", 0.364, 0.2473, 0.4027], ["O", 0.4525, 0.2554, 0.0639], ["O", 0.7953, 0.3047, 0.0729], ["Sc", 0.3361, 0.3552, 0.5342], ["Sc", 0.9101, 0.0878, 0.6944], ["O", 0.2048, 0.146, 0.9789], ["Sc", 0.2164, 0.4898, 0.7927], ["O", 0.2637, 0.0557, 0.4463], ["O", 0.4777, 0.3508, 0.6145]]}, "structure_after_r2scan": {"lattice_angstrom": [[11.696, 0.203, 0.29], [0.203, 11.884, -0.188], [0.29, -0.188, 12.028]], "sites_fractional": [["O", 0.0076, 0.2296, 0.7204], ["O", 0.0123, 0.4059, 0.0963], ["O", 0.564, 0.4831, 0.812], ["Sc", 0.103, 0.5338, 0.0157], ["O", 0.6647, 0.7481, 0.9355], ["O", 0.848, 0.0529, 0.8653], ["Sc", 0.6947, 0.131, 0.8421], ["Sc", 0.9972, 0.6381, 0.7801], ["Sc", 0.5278, 0.0888, 0.1102], ["O", 0.0511, 0.9852, 0.7608], ["Sc", 0.9691, 0.9358, 0.8908], ["O", 0.6229, 0.2074, 0.1818], ["O", 0.9787, 0.9178, 0.3215], ["Sc", 0.4639, 0.8853, 0.5607], ["Sc", 0.799, 0.2074, 0.2018], ["O", 0.3421, 0.5133, 0.4821], ["Sc", 0.6184, 0.326, 0.0542], ["Sc", 0.044, 0.3065, 0.2248], ["O", 0.8422, 0.8105, 0.1152], ["O", 0.4555, 0.6849, 0.9941], ["Ba", 0.5162, 0.5744, 0.6114], ["Sc", 0.8179, 0.4642, 0.3967], ["Sc", 0.7312, 0.9034, 0.2005], ["Sc", 0.9869, 0.0059, 0.1852], ["O", 0.5709, 0.1326, 0.7314], ["O", 0.8723, 0.6186, 0.6704], ["Sc", 0.2231, 0.1585, 0.3177], ["O", 0.1659, 0.0292, 0.2196], ["O", 0.3589, 0.9805, 0.6849], ["O", 0.6609, 0.5266, 0.4266], ["Ba", 0.2732, 0.5372, 0.2873], ["O", 0.9797, 0.0759, 0.5305], ["O", 0.9075, 0.3745, 0.532], ["O", 0.3105, 0.5822, 0.7058], ["Sc", 0.6003, 0.5823, 0.9434], ["O", 0.4048, 0.1038, 0.2323], ["Ba", 0.0034, 0.2324, 0.9428], ["O", 0.0844, 0.2431, 0.3785], ["O", 0.0582, 0.9522, 0.0309], ["Ba", 0.7847, 0.4237, 0.7448], ["O", 0.5582, 0.0401, 0.9461], ["O", 0.1251, 0.6589, 0.4327], ["O", 0.382, 0.2247, 0.8304], ["Sc", 0.8379, 0.4722, 0.0772], ["Sc", 0.5158, 0.3093, 0.7742], ["Ba", 0.1974, 0.1123, 0.6468], ["Ba", 0.9761, 0.7007, 0.2411], ["O", 0.946, 0.6071, 0.0467], ["O", 0.2122, 0.359, 0.6366], ["O", 0.4757, 0.4384, 0.2516], ["Sc", 0.7179, 0.7272, 0.4297], ["O", 0.1808, 0.629, 0.1201], ["Sc", 0.5237, 0.8488, 0.9606], ["Sc", 0.6761, 0.1196, 0.5791], ["O", 0.8644, 0.8059, 0.5225], ["O", 0.7374, 0.8767, 0.3593], ["O", 0.7782, 0.9959, 0.6219], ["Sc", 0.041, 0.3618, 0.6389], ["O", 0.7801, 0.131, 0.4335], ["O", 0.9824, 0.1744, 0.1558], ["O", 0.0312, 0.4645, 0.77], ["O", 0.3344, 0.7715, 0.5626], ["Sc", 0.3095, 0.7278, 0.0707], ["Ba", 0.1997, 0.8719, 0.3861], ["O", 0.7735, 0.2035, 0.7004], ["O", 0.6012, 0.7703, 0.5522], ["O", 0.2181, 0.408, 0.9361], ["O", 0.536, 0.0454, 0.5233], ["O", 0.239, 0.3012, 0.2074], ["Sc", 0.2396, 0.6382, 0.5594], ["O", 0.3282, 0.8838, 0.0047], ["Ba", 0.7347, 0.8125, 0.7178], ["Sc", 0.8612, 0.9599, 0.4546], ["O", 0.6407, 0.2817, 0.8936], ["O", 0.7883, 0.5096, 0.2331], ["Sc", 0.6147, 0.5351, 0.2602], ["O", 0.0944, 0.6903, 0.6568], ["O", 0.3436, 0.7492, 0.2271], ["O", 0.5657, 0.9164, 0.1427], ["Sc", 0.4885, 0.8165, 0.2612], ["Sc", 0.415, 0.2887, 0.234], ["O", 0.8792, 0.3132, 0.3104], ["O", 0.5048, 0.8717, 0.8032], ["Sc", 0.2143, 0.0062, 0.0602], ["O", 0.9165, 0.7798, 0.8591], ["Sc", 0.3076, 0.2712, 0.978], ["O", 0.8121, 0.0415, 0.1773], ["O", 0.78, 0.5473, 0.9287], ["O", 0.1428, 0.6219, 0.8778], ["O", 0.4351, 0.9036, 0.3926], ["O", 0.6093, 0.7028, 0.286], ["Sc", 0.9674, 0.676, 0.5371], ["Sc", 0.4342, 0.0775, 0.4031], ["Sc", 0.9243, 0.2193, 0.4512], ["Sc", 0.8263, 0.7109, 0.983], ["O", 0.8749, 0.6152, 0.4119], ["Ba", 0.269, 0.7974, 0.7809], ["O", 0.6263, 0.4917, 0.0814], ["Sc", 0.4512, 0.0451, 0.8027], ["O", 0.374, 0.252, 0.3987], ["O", 0.4526, 0.2557, 0.063], ["O", 0.7946, 0.3048, 0.0649], ["Sc", 0.3553, 0.3596, 0.5322], ["Sc", 0.9143, 0.0861, 0.6907], ["O", 0.2093, 0.143, 0.9779], ["Sc", 0.2114, 0.4817, 0.7861], ["O", 0.2683, 0.0645, 0.4447], ["O", 0.4927, 0.3476, 0.6187]]}, "run_times": ["r²SCAN and HSE06 on the channel's crystal in our DFT code (4 atoms): 11 s on 16 vCPUs (Intel Xeon).", "melt and quench of the insulator on the channel with PET-MAD, 10 runs (285 atoms): 756 to 1,455 s each on 16 vCPUs (AMD EPYC, Intel Xeon).", "r²SCAN relaxation of the stack in our DFT code, 10 runs (375 atoms): 367 to 1,126 s each on 16 vCPUs (AMD EPYC, Intel Xeon).", "melt, quench and vibrations of the glass with PET-MAD, on its energy's gradient, 6 runs (108 atoms): 1,756 to 2,033 s each on 4 vCPUs (Intel Xeon).", "r²SCAN relaxation of the glass in our DFT code, 6 runs (108 atoms): 149 to 285 s each on 16 vCPUs (AMD EPYC, Intel Xeon).", "levels of the glass in our DFT code, once with HSE06 and twice with dielectric-dependent PBE0, 6 runs (108 atoms): 293 to 520 s each on 16 vCPUs (AMD EPYC, Intel Xeon)."]}